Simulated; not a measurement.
{"series": "The N–Ti system: Hall coefficients", "what_changes": "the structure, and the share of Ti where the formulas differ", "about": "These values are gathered from the members' own records, and the series may have further members that aren't given here. A pair of members is compared in the methods that have both. The methods disagree on it if two put it in opposite orders, each by more than any stated margin, and it's otherwise too close to tell if one is within that margin. Signs are counted likewise. A percentage is null where the mean size is within the margin. Agreement between methods doesn't show that they're right.", "quantities": [{"quantity": "the mean weak-field Hall coefficient at 295 K, for equal mean free paths, in 1e-10 m³/C", "methods_and_checks": ["Plane-wave PAW DFT, on perfect crystals at zero pressure, some of which may really be disordered, or stable only at another pressure or temperature. The main method is r²SCAN. Every method takes the main one's 0 K lattice. The transport is semiclassical, and the scattering isn't calculated: all states are assumed to have equal paths. The mean is a third of the Hall tensor's trace, and is negative for electrons. Our Hall coefficients missed their lab check, which was fixed beforehand for equal paths. In 15 nonmagnetic compounds at room temperature, two of them silicides and none an aluminide, the main method's differed from the measured ones by a median 59%, with one sign wrong, and 5 of 14 elements' signs were wrong too. For equal times the compounds' differed by 57%, with no sign wrong. With the phonons' own scattering they differed by 39%, with no sign wrong, in the 14 that gave a value. Most of the measurements are of films or were read off figures, and three doubtful ones were left out. Other studies of three of our worst misses, which we looked for only afterwards, differ from those used by up to tenfold and lie nearer to ours, so these figures may overstate our errors up to twofold."], "members": [{"member": "TiN (Fm-3m)", "r²SCAN": -0.873, "PBEsol": -0.874, "LAK": -0.873, "HSE06": -0.873}, {"member": "Ti2N (I4_1/amd)", "note": "In HSE06 the program warned of a possible lower state, with a gap or unpaired spins, though true metals can get that warning too. None was searched for. The mean Hall coefficient's sign depends on the scattering: r²SCAN's for equal paths is the opposite of that for equal times, and so may be wrong. In r²SCAN its bands' parts of the mean Hall coefficient for equal paths nearly cancel, so unequal scattering could change even its sign.", "r²SCAN": 0.524, "PBEsol": 0.463, "LAK": 0.571, "HSE06": -0.447}, {"member": "Ti2N (P4_2/mnm)", "note": "In HSE06 the program warned of a possible lower state, with a gap or unpaired spins, though true metals can get that warning too. None was searched for. In r²SCAN its ρλ differs 2.8-fold between directions, so a polycrystal's Hall coefficient can lie far from this mean.", "r²SCAN": 2.34, "PBEsol": 1.72, "LAK": 2.5, "HSE06": 2.65}], "agreement": {"margin": 0.05, "all methods": {"on_each_member's_sign": {"agree": 2, "disagree": 1}, "on_each_pair's_order": {"agree": 3, "disagree": 0}}, "PBEsol against r²SCAN": {"on_each_member's_sign": {"agree": 3, "disagree": 0}, "on_each_pair's_order": {"agree": 3, "disagree": 0}, "mean_difference": -0.227, "mean_absolute_difference_as_percent_of_the_mean_size": 18.2, "mean_absolute_difference_in_changes_between_members_as_percent_of_their_mean_size": 19.3}, "LAK against r²SCAN": {"on_each_member's_sign": {"agree": 3, "disagree": 0}, "on_each_pair's_order": {"agree": 3, "disagree": 0}, "mean_difference": 0.069, "mean_absolute_difference_as_percent_of_the_mean_size": 5.5, "mean_absolute_difference_in_changes_between_members_as_percent_of_their_mean_size": 5.0}, "HSE06 against r²SCAN": {"on_each_member's_sign": {"agree": 2, "disagree": 1}, "on_each_pair's_order": {"agree": 3, "disagree": 0}, "mean_difference": -0.22, "mean_absolute_difference_as_percent_of_the_mean_size": 34.3, "mean_absolute_difference_in_changes_between_members_as_percent_of_their_mean_size": 39.9}}}, {"quantity": "the mean weak-field Hall coefficient at 295 K, for equal relaxation times, in 1e-10 m³/C", "methods_and_checks": ["Plane-wave PAW DFT, on perfect crystals at zero pressure, some of which may really be disordered, or stable only at another pressure or temperature. The main method is r²SCAN. Every method takes the main one's 0 K lattice. The transport is semiclassical, and the scattering isn't calculated: all states are assumed to have equal times. The mean is a third of the Hall tensor's trace, and is negative for electrons. Our Hall coefficients missed their lab check, which was fixed beforehand for equal paths. In 15 nonmagnetic compounds at room temperature, two of them silicides and none an aluminide, the main method's differed from the measured ones by a median 59%, with one sign wrong, and 5 of 14 elements' signs were wrong too. For equal times the compounds' differed by 57%, with no sign wrong. With the phonons' own scattering they differed by 39%, with no sign wrong, in the 14 that gave a value. Most of the measurements are of films or were read off figures, and three doubtful ones were left out. Other studies of three of our worst misses, which we looked for only afterwards, differ from those used by up to tenfold and lie nearer to ours, so these figures may overstate our errors up to twofold."], "members": [{"member": "TiN (Fm-3m)", "r²SCAN": -0.942, "PBEsol": -0.941, "LAK": -0.943, "HSE06": -0.94}, {"member": "Ti2N (I4_1/amd)", "note": "In HSE06 the program warned of a possible lower state, with a gap or unpaired spins, though true metals can get that warning too. None was searched for. The mean Hall coefficient's sign depends on the scattering: r²SCAN's for equal paths is the opposite of that for equal times, and so may be wrong. In r²SCAN its bands' parts of the mean Hall coefficient for equal paths nearly cancel, so unequal scattering could change even its sign.", "r²SCAN": -0.642, "PBEsol": -0.29, "LAK": -0.831, "HSE06": -2.0}, {"member": "Ti2N (P4_2/mnm)", "note": "In HSE06 the program warned of a possible lower state, with a gap or unpaired spins, though true metals can get that warning too. None was searched for. In r²SCAN its ρλ differs 2.8-fold between directions, so a polycrystal's Hall coefficient can lie far from this mean.", "r²SCAN": 2.79, "PBEsol": 1.85, "LAK": 3.01, "HSE06": 3.23}], "agreement": {"margin": 0.05, "all methods": {"on_each_member's_sign": {"agree": 3, "disagree": 0}, "on_each_pair's_order": {"agree": 2, "disagree": 1}}, "PBEsol against r²SCAN": {"on_each_member's_sign": {"agree": 3, "disagree": 0}, "on_each_pair's_order": {"agree": 3, "disagree": 0}, "mean_difference": -0.196, "mean_absolute_difference_as_percent_of_the_mean_size": 29.6, "mean_absolute_difference_in_changes_between_members_as_percent_of_their_mean_size": 34.6}, "LAK against r²SCAN": {"on_each_member's_sign": {"agree": 3, "disagree": 0}, "on_each_pair's_order": {"agree": 3, "disagree": 0}, "mean_difference": 0.01, "mean_absolute_difference_as_percent_of_the_mean_size": 9.4, "mean_absolute_difference_in_changes_between_members_as_percent_of_their_mean_size": 11.0}, "HSE06 against r²SCAN": {"on_each_member's_sign": {"agree": 3, "disagree": 0}, "on_each_pair's_order": {"agree": 2, "disagree": 1}, "mean_difference": -0.305, "mean_absolute_difference_as_percent_of_the_mean_size": 41.2, "mean_absolute_difference_in_changes_between_members_as_percent_of_their_mean_size": 48.2}}}, {"quantity": "the mean weak-field Hall coefficient at 295 K, for the phonons' own scattering, in 1e-10 m³/C", "methods_and_checks": ["Plane-wave PAW DFT, on perfect crystals at zero pressure, some of which may really be disordered, or stable only at another pressure or temperature. The main method is r²SCAN. The linearised Boltzmann equation was solved at 295 K, at each functional's own 0 K lattice and without spin–orbit coupling, with harmonic phonons and their couplings from density-functional perturbation theory. It leaves out thermal expansion, anharmonicity, defects and all other scattering. The mean is a third of the Hall tensor's trace, and is negative for electrons. Our Hall coefficients missed their lab check, which was fixed beforehand for equal paths. In 15 nonmagnetic compounds at room temperature, two of them silicides and none an aluminide, the main method's differed from the measured ones by a median 59%, with one sign wrong, and 5 of 14 elements' signs were wrong too. For equal times the compounds' differed by 57%, with no sign wrong. With the phonons' own scattering they differed by 39%, with no sign wrong, in the 14 that gave a value. Most of the measurements are of films or were read off figures, and three doubtful ones were left out. Other studies of three of our worst misses, which we looked for only afterwards, differ from those used by up to tenfold and lie nearer to ours, so these figures may overstate our errors up to twofold."], "members": [{"member": "TiN (Fm-3m)", "r²SCAN": -0.938, "PBEsol": -0.919, "RPBE": -0.968}, {"member": "Ti2N (I4_1/amd)", "note": "In HSE06 the program warned of a possible lower state, with a gap or unpaired spins, though true metals can get that warning too. None was searched for.", "r²SCAN": 3.27}, {"member": "Ti2N (P4_2/mnm)", "note": "In HSE06 the program warned of a possible lower state, with a gap or unpaired spins, though true metals can get that warning too. None was searched for. In r²SCAN its ρλ differs 2.8-fold between directions, so a polycrystal's Hall coefficient can lie far from this mean.", "r²SCAN": 2.84}]}, {"quantity": "the transverse magnetoresistance at 295 K, in 10 T and for a path of 10 nm, in %", "methods_and_checks": ["Plane-wave PAW DFT, on perfect crystals at zero pressure, some of which may really be disordered, or stable only at another pressure or temperature. The main method is r²SCAN. Every method takes the main one's 0 K lattice. The transport is semiclassical, and the scattering isn't calculated: all states are assumed to have equal paths. It's a mean over three axes at right angles, and has no lab check."], "members": [{"member": "TiN (Fm-3m)", "r²SCAN": 0.24, "PBEsol": 0.24, "LAK": 0.24, "HSE06": 0.26}, {"member": "Ti2N (I4_1/amd)", "note": "In HSE06 the program warned of a possible lower state, with a gap or unpaired spins, though true metals can get that warning too. None was searched for.", "r²SCAN": 1.8, "PBEsol": 1.9, "LAK": 1.8, "HSE06": 1.8}, {"member": "Ti2N (P4_2/mnm)", "note": "In HSE06 the program warned of a possible lower state, with a gap or unpaired spins, though true metals can get that warning too. None was searched for.", "r²SCAN": 1.2, "PBEsol": 1.2, "LAK": 1.2, "HSE06": 1.2}], "agreement": {"margin": 0.01, "all methods": {"on_each_member's_sign": {"agree": 3, "disagree": 0}, "on_each_pair's_order": {"agree": 3, "disagree": 0}}, "PBEsol against r²SCAN": {"on_each_member's_sign": {"agree": 3, "disagree": 0}, "on_each_pair's_order": {"agree": 3, "disagree": 0}, "mean_difference": 0.0333, "mean_absolute_difference_as_percent_of_the_mean_size": 3.1, "mean_absolute_difference_in_changes_between_members_as_percent_of_their_mean_size": 6.4}, "LAK against r²SCAN": {"on_each_member's_sign": {"agree": 3, "disagree": 0}, "on_each_pair's_order": {"agree": 3, "disagree": 0}, "mean_difference": 0.0, "mean_absolute_difference_as_percent_of_the_mean_size": 0.0, "mean_absolute_difference_in_changes_between_members_as_percent_of_their_mean_size": 0.0}, "HSE06 against r²SCAN": {"on_each_member's_sign": {"agree": 3, "disagree": 0}, "on_each_pair's_order": {"agree": 3, "disagree": 0}, "mean_difference": 0.00667, "mean_absolute_difference_as_percent_of_the_mean_size": 0.6, "mean_absolute_difference_in_changes_between_members_as_percent_of_their_mean_size": 1.3}}}]}